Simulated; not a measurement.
{"formula": "SrScSn", "space_group": "Pnma", "property": "magnetic ground state among collinear orders", "method": {"name": "r²SCAN", "program": "dft", "known_error": "On metals with no moment on V to Ni or in an f shell in our tests, it told rightly whether a magnet has a net moment or is an antiferromagnet in 4 of 7, gave moments to 7 of 18 that have no magnetic order, and made weak magnets' moments several times too large. Its competing phases and elements may have used any of our builds. Put on one zero, their energies agreed within 0.13 meV per atom in nine of ten, but about one magnetic run in fifty ended in another state."}, "notes": ["The moments are spins alone, and a site's is that within a sphere whose radius is about 0.4 of its atom's shortest bond.", "The values with spin–orbit coupling rest on a further run, with no atom moved and the spins started along c. All the others leave it out.", "The polarisation is averaged over about 0.1 eV.", "r²SCAN can give a metal moments that are too large, or that the real one lacks, and can choose the wrong order."], "caution": "Some of these results are doubtful; see the notes after them.", "values": {"magnetic_order": "ferromagnetic", "kind_of_order_is_decided_in_this_method": true, "net_moment_μB_per_formula_unit": 1.0, "magnetisation_T": 0.13, "site_moments_μB": {"Sr": 0.07, "Sc": 0.54, "Sn": -0.05}, "spin_polarisation_at_fermi_level_percent": 99, "with_spin_orbit": {"sizes_of_spin_moments_μB": {"Sc": 0.54}, "net_spin_moment_μB_per_formula_unit": 1.0}, "without_it_on_the_same_k_points": {"sizes_of_spin_moments_μB": {"Sc": 0.54}, "net_spin_moment_μB_per_formula_unit": 1.0}, "list_of_orders": [{"order": "parallel spins", "energy_meV_per_magnetic_atom": 0}, {"order": "spins opposed in none of the Sc–Sc pairs at 3.35 Å, half at 5.54 Å and half at 7.01 Å", "energy_meV_per_magnetic_atom": 14.5}, {"order": "spins opposed in none of the Sc–Sc pairs at 3.35 Å, all at 5.54 Å and all at 7.01 Å", "energy_meV_per_magnetic_atom": 16.0}, {"order": "spins opposed in half of the Sc–Sc pairs at 3.35 Å, none at 5.54 Å and all at 7.01 Å (0.4 μB on Sc)", "energy_meV_per_magnetic_atom": 52}]}, "structure": {"cell": {"a": 8.429, "b": 4.793, "c": 9.206}, "sites": [["Sr", "4c", 0.0256, 0.25, 0.1736], ["Sc", "4c", 0.1257, 0.25, 0.5545], ["Sn", "4c", 0.2732, 0.25, 0.8747]], "relaxed_in": "r²SCAN", "starting_structure": "a calculated one from the Alexandria database"}, "ground_state": {"method": "r²SCAN", "program": "dft", "energy_above_hull_meV_per_atom": 69}, "notes_on_the_results": {"notes": ["By their coarse meshes of k-points, the list's energies can be several meV off.", "This is the lowest state found from 13 collinear starts. The list's distances and energies, per Sc, are from rougher runs with fewer k-points, on the structure relaxed from parallel spins. With the full k-points, and relaxed only where that promised a gain, the best other state lies 14.4 meV per Sc higher. The list leaves out further states, from +53 up.", "The minority spin has a gap of 0.60 eV, with the Fermi level within 0.05 eV of its upper edge."]}}